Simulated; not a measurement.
{"formula": "BaEuAg2", "space_group": "Pmn2_1", "property": "Mössbauer parameters", "of": {"nucleus": "151Eu"}, "method": {"name": "r²SCAN", "program": "dft", "known_error": "In our tests its isomer shifts missed 26 measured ones by 1.3 mm/s on average, of a range of 14."}, "notes": ["The parameters are for atoms at rest. Velocities are for the γ ray of 21.54 keV. The coupling is eQVzz, for the ground level's tabulated quadrupole moment Q of +903 mb (Stone, IAEA, INDC(NDS)-0833, 2021).", "The isomer shift is against EuF₃, from the density at the nucleus by a straight line that is fitted to the measured shifts of 26 sites. It spreads the shifts of Eu(II) about half as widely again as they are measured. For Eu(III) it has held only in oxides and a fluoride. Beside Cl and Br, r²SCAN left that ion partly divalent, and its shift 4 mm/s too low. We haven't compared this nucleus's calculated couplings with measured ones.", "Spin–orbit coupling is left out, which can move the gradients at and beside Eu. In our tests it moved some heavy elements' by next to nothing, and Bi's in Bi₂Se₃ by over half.", "The gradients are those of the magnetic state, whose order, uneven filling of the orbitals or slight distortion can give a site a gradient or an asymmetry that the structure's symmetry forbids.", "In a metal, Eu that is really trivalent or of intermediate valence can come out too nearly divalent, with a shift that is several mm/s too low.", "The remaining notes are on the crystal's structure and ground state.", "r²SCAN puts Eu's filled 4f levels too high, which narrows the gap of a compound of divalent Eu or closes it, and its volume can be 5% too small.", "r²SCAN can choose the wrong magnetic order in a metal."], "structure": {"cell": {"a": 4.842, "b": 8.396, "c": 6.369}, "sites": [["Ba", "2a", 0, 0.0737, 0], ["Eu", "2a", 0, 0.5663, 0.2361], ["Ag", "2a", 0, 0.239, 0.4938], ["Ag", "2a", 0, 0.693, 0.7509]], "relaxed_in": "r²SCAN", "starting_structure": "a calculated one from the Open Quantum Materials Database"}, "values": {"sites": {"Eu": {"isomer_shift_mm_per_s": -7.4, "quadrupole_coupling_mm_per_s": 8.71, "Vzz_1e21_V_per_m2": 6.93, "asymmetry": 0.5, "Vzz_axis": "at 75° to its shortest bond (to Ag)"}}}, "ground_state": {"method": "r²SCAN", "program": "dft", "energy_above_hull_meV_per_atom": 15, "magnetic_order": "ferromagnetic"}, "notes_on_the_results": {"notes": ["No hyperfine field is given, since in our tests at Eu and Gd its contact part was 3 to 8 times the whole measured field."]}, "run_times": {"this_property": ["r²SCAN single point with electric field gradients, 2 runs (8 atoms, spin-polarised): 1.8 min (756 k-points) and 4.1 min (1,512 k-points) on 16 vCPUs (Intel Xeon)."]}}